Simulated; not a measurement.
{"formula": "Cu3Ta7O19", "space_group": "P6_3/m", "property": "electric field gradients and quadrupole couplings", "method": {"name": "r²SCAN", "program": "dft", "known_error": "In our tests on 74 crystals, 83 quadrupole couplings of various elements lay typically 10% from the measured ones, and within 25% four times in five, though small ones can be far off."}, "notes": ["The gradients are for atoms at rest. Vzz is the tensor's principal value of largest size. A coupling is the size of eQVzz/h, for the isotope's tabulated quadrupole moment Q (Stone, IAEA, INDC(NDS)-0833, 2021). A site's number counts its element's sites in the structure's order.", "Spin–orbit coupling is left out, which can move the gradients at and beside Ta. In our tests it moved some heavy elements' by next to nothing, and Bi's in Bi₂Se₃ by over half.", "The remaining notes are on the crystal's structure and ground state.", "r²SCAN binds monovalent Cu in oxides too weakly against divalent Cu and the metal, by about 0.1 eV for each Cu atom in our test against measurement. So it makes Cu₂O unstable against CuO and Cu, though the real one is stable.", "r²SCAN puts Cu's and Ag's filled d levels too high, so such a compound's gap is typically 0.8 to 1.5 eV too narrow, and can close."], "caution": "Some of these results are doubtful; see the notes after them.", "values": {"sites": {"Cu": {"Vzz_1e21_V_per_m2": -8.52, "asymmetry": 0.41, "Vzz_axis": "towards a neighbouring O", "isotope": "63Cu", "quadrupole_coupling_size_MHz": 45.3, "highest_NQR_line_MHz": 23.3}, "Ta1": {"Vzz_1e21_V_per_m2": 3.48, "asymmetry": 0.0, "isotope": "181Ta", "quadrupole_coupling_size_MHz": 267, "highest_NQR_line_MHz": 57.2}, "Ta2": {"Vzz_1e21_V_per_m2": 30.0, "asymmetry": 0.6, "isotope": "181Ta", "quadrupole_coupling_size_MHz": 2300, "highest_NQR_line_MHz": 474}, "O1": {"Vzz_1e21_V_per_m2": -2.55, "asymmetry": 0.0, "isotope": "17O", "quadrupole_coupling_size_MHz": 1.58, "highest_NQR_line_MHz": 0.473}, "O2": {"Vzz_1e21_V_per_m2": -1.46, "asymmetry": 0.0, "isotope": "17O", "quadrupole_coupling_size_MHz": 0.905, "highest_NQR_line_MHz": 0.271}, "O3": {"Vzz_1e21_V_per_m2": -2.29, "asymmetry": 0.89, "isotope": "17O", "quadrupole_coupling_size_MHz": 1.42, "highest_NQR_line_MHz": 0.382}, "O4": {"Vzz_1e21_V_per_m2": -3.5, "asymmetry": 0.88, "isotope": "17O", "quadrupole_coupling_size_MHz": 2.17, "highest_NQR_line_MHz": 0.585}, "O5": {"Vzz_1e21_V_per_m2": 2.63, "asymmetry": 0.45, "isotope": "17O", "quadrupole_coupling_size_MHz": 1.63, "highest_NQR_line_MHz": 0.471}}}, "structure": {"cell": {"a": 6.229, "c": 20.213}, "sites": [["Cu", "6g", 0.5, 0, 0], ["Ta", "2b", 0, 0, 0], ["Ta", "12i", 0.0295, 0.3354, 0.1566], ["O", "4e", 0, 0, 0.1623], ["O", "4f", "1/3", "2/3", 0.1376], ["O", "6h", 0.0749, 0.362, 0.25], ["O", "12i", 0.029, 0.2773, 0.0563], ["O", "12i", 0.0855, 0.4196, 0.6543]], "relaxed_in": "r²SCAN", "starting_structure": "a calculated one from the Materials Project"}, "ground_state": {"method": "r²SCAN", "program": "dft", "energy_above_hull_meV_per_atom": 20, "magnetic_order": "none"}, "notes_on_the_results": {"notes": ["By Löwdin's projections, Cu's d orbitals hold 9.71 electrons, and dxy + dx²−y² − (dxz + dyz)/2 − dz² is +0.23, with z along the axis of Vzz. These counts move charge from anions to cations, so they compare only between sites with like neighbours, and to about 0.03 electron. A positive imbalance makes Vzz more positive, but uneven p orbitals, which aren't counted, often outweigh it.", "Where the asymmetry is near 1, Vzz's sign and axis say little."]}, "run_times": {"this_property": ["r²SCAN single point with electric field gradients (58 atoms, 72 k-points): 25 s on 16 vCPUs (AMD EPYC).", "r²SCAN single point (58 atoms, 72 k-points): 28 s on 16 vCPUs (AMD EPYC).", "Together these used 14 vCPU-minutes."]}}